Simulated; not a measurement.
{"material": "amorphous Al₀.₉Sn₀.₁O₀.₉₄N₀.₄ on GaN", "family": "amorphous insulators on GaN and silicon carbide", "design": {"channel": "GaN", "host": "Al", "guest": "Sn", "share": 0.1, "nitrogen": 0.3}, "what": "one periodic stack of amorphous Al₀.₉Sn₀.₁O₀.₉₄N₀.₄ and GaN(0001), with two interfaces", "formula": "Al52Ga120Sn6H18N146O60", "method": "Quenched from the melt with the learned potential PET-MAD, and partly relaxed in r²SCAN with the channel's inner planes held. The barriers use this stack's line-up, HSE06 edges for the channel, and dielectric-dependent PBE0 edges for the vibrating glass. The channel is two mirrored halves, whose backs are capped with hydrogen and face each other across a gap.", "check_against_measurements": {"summary": "Barriers for holes were compared with 18 photoemission values from three groups, mostly of simple oxides on GaN. A change of insulator within one group's values was 0.63 eV off, against 1.03 eV for predicting no change, but among the metal oxides alone it was hardly better than predicting no change. Barriers for electrons failed the same check (1.6 eV off, no better than no change), and oxynitrides, the interface's own dipole and the other properties are unchecked.", "properties": {"barrier for holes": {"bar": "missed, with an error in a change of 0.63 eV, where 0.5 was allowed and predicting no change gives 1.03", "least_change_taken_as_resolved": "0.65 eV"}}, "failed": {"barrier for electrons": "an error in a change of 1.63 eV, against a bar of 0.50 and 1.60 for predicting no change"}}, "known_limit": "Against 12 measured cases on GaN and SiC, ten of this method's conduction edges were within about 0.8 eV, as often high as low. MgO's was about 3 eV too low, and that of an oxide of Al and Ti 1.5 eV too high. So a change in the barrier for electrons between insulators was no better than predicting none.", "caveats": ["By our own rule, a cell is partly crystallised if its cations' strongest Bragg peak is over half a perfect crystal's. Glassy ones have 0.15 to 0.4 of it, and some lie between.", "The hybrid's gaps of these glasses can miss those of real films by about 2 eV either way. Silica's is 9.9 eV against a measured 8.9 (Afanas'ev and Stesmans, 2000), and MgO's barriers on GaN are 2.3 eV for holes and 0.1 for electrons, against a measured 1.2 and 2.8 (Supardan and colleagues, 2019)."], "against_photoemission": "This very pair wasn't compared. In the check's Al₂O₃ on GaN, the insulator's conduction edge over the channel's valence edge is 0.13 eV above the median of 3 series of measurements (whose values span 0.8 eV), and the barrier for holes is within 0.1 eV of the median of 2 series of measurements (whose values span 0.8 eV). Nitrogen moves the valence edge, and this design may miss by another amount.", "quench_ps": 13.8, "partly_crystallised": false, "strongest_bragg_peak_of_the_cations": 0.188, "barriers_ev": {"electrons": 0.897, "holes": 0.343}, "r2scan_gap_at_one_k_point_ev": 1.292, "largest_force_left_ev_angstrom": 0.088, "structure_from_learned_potential": {"lattice_angstrom": [[9.567, 5.524, 0.0], [-9.567, 5.524, 0.0], [0.0, 0.0, 46.597]], "sites_fractional": [["Ga", 0.005, 0.5038, 0.5991], ["Ga", 0.1651, 0.8357, 0.6001], ["Ga", 0.0068, 0.0113, 0.6021], ["Ga", 0.1772, 0.3455, 0.6035], ["Ga", 0.3399, 0.6753, 0.6035], ["Ga", 0.3383, 0.1735, 0.6056], ["Ga", 0.5039, 0.5018, 0.6045], ["Ga", 0.6784, 0.8323, 0.5972], ["Ga", 0.5004, 0.0032, 0.6009], ["Ga", 0.6692, 0.3334, 0.6031], ["Ga", 0.8315, 0.6632, 0.601], ["Ga", 0.8409, 0.1752, 0.6006], ["N", 0.1737, 0.6724, 0.5877], ["N", 0.333, 0.0035, 0.5888], ["N", 0.1729, 0.175, 0.5889], ["N", 0.3417, 0.5099, 0.589], ["N", 0.5083, 0.8387, 0.5886], ["N", 0.5044, 0.3361, 0.5892], ["N", 0.6675, 0.6602, 0.5861], ["N", 0.84, 0.0075, 0.5877], ["N", 0.6688, 0.1675, 0.5883], ["N", 0.8349, 0.4978, 0.5877], ["N", 0.9979, 0.8376, 0.5891], ["N", 0.0092, 0.3391, 0.5873], ["Ga", 0.1684, 0.6674, 0.5459], ["Ga", 0.3333, 0.0017, 0.5466], ["Ga", 0.1684, 0.1685, 0.5471], ["Ga", 0.3348, 0.5012, 0.5471], ["Ga", 0.5001, 0.8336, 0.5463], ["Ga", 0.5002, 0.3337, 0.5473], ["Ga", 0.6657, 0.6637, 0.5453], ["Ga", 0.8352, 0.0019, 0.5458], ["Ga", 0.6669, 0.1672, 0.5463], ["Ga", 0.8325, 0.4988, 0.546], ["Ga", 0.9991, 0.834, 0.5465], ["Ga", 0.0021, 0.334, 0.5459], ["N", 0.0, 0.5, 0.5327], ["N", 0.1667, 0.8333, 0.5327], ["N", 0.0, 0.0, 0.5327], ["N", 0.1667, 0.3333, 0.5327], ["N", 0.3333, 0.6667, 0.5327], ["N", 0.3333, 0.1667, 0.5327], ["N", 0.5, 0.5, 0.5327], ["N", 0.6667, 0.8333, 0.5327], ["N", 0.5, 0.0, 0.5327], ["N", 0.6667, 0.3333, 0.5327], ["N", 0.8333, 0.6667, 0.5327], ["N", 0.8333, 0.1667, 0.5327], ["Ga", 0.0, 0.5, 0.4907], ["Ga", 0.1667, 0.8333, 0.4907], ["Ga", 0.0, 0.0, 0.4907], ["Ga", 0.1667, 0.3333, 0.4907], ["Ga", 0.3333, 0.6667, 0.4907], ["Ga", 0.3333, 0.1667, 0.4907], ["Ga", 0.5, 0.5, 0.4907], ["Ga", 0.6667, 0.8333, 0.4907], ["Ga", 0.5, 0.0, 0.4907], ["Ga", 0.6667, 0.3333, 0.4907], ["Ga", 0.8333, 0.6667, 0.4907], ["Ga", 0.8333, 0.1667, 0.4907], ["N", 0.1667, 0.6667, 0.4769], ["N", 0.3333, 1.0, 0.4769], ["N", 0.1667, 0.1667, 0.4769], ["N", 0.3333, 0.5, 0.4769], ["N", 0.5, 0.8333, 0.4769], ["N", 0.5, 0.3333, 0.4769], ["N", 0.6667, 0.6667, 0.4769], ["N", 0.8333, 1.0, 0.4769], ["N", 0.6667, 0.1667, 0.4769], ["N", 0.8333, 0.5, 0.4769], ["N", 0.0, 0.8333, 0.4769], ["N", 1.0, 0.3333, 0.4769], ["Ga", 0.1667, 0.6667, 0.4349], ["Ga", 0.3333, 1.0, 0.4349], ["Ga", 0.1667, 0.1667, 0.4349], ["Ga", 0.3333, 0.5, 0.4349], ["Ga", 0.5, 0.8333, 0.4349], ["Ga", 0.5, 0.3333, 0.4349], ["Ga", 0.6667, 0.6667, 0.4349], ["Ga", 0.8333, 1.0, 0.4349], ["Ga", 0.6667, 0.1667, 0.4349], ["Ga", 0.8333, 0.5, 0.4349], ["Ga", 0.0, 0.8333, 0.4349], ["Ga", 1.0, 0.3333, 0.4349], ["N", 0.0, 0.5, 0.4212], ["N", 0.1667, 0.8333, 0.4212], ["N", 0.0, 0.0, 0.4212], ["N", 0.1667, 0.3333, 0.4212], ["N", 0.3333, 0.6667, 0.4212], ["N", 0.3333, 0.1667, 0.4212], ["N", 0.5, 0.5, 0.4212], ["N", 0.6667, 0.8333, 0.4212], ["N", 0.5, 0.0, 0.4212], ["N", 0.6667, 0.3333, 0.4212], ["N", 0.8333, 0.6667, 0.4212], ["N", 0.8333, 0.1667, 0.4212], ["Ga", 0.0, 0.5, 0.3792], ["Ga", 0.1667, 0.8333, 0.3792], ["Ga", 0.0, 0.0, 0.3792], ["Ga", 0.1667, 0.3333, 0.3792], ["Ga", 0.3333, 0.6667, 0.3792], ["Ga", 0.3333, 0.1667, 0.3792], ["Ga", 0.5, 0.5, 0.3792], ["Ga", 0.6667, 0.8333, 0.3792], ["Ga", 0.5, 0.0, 0.3792], ["Ga", 0.6667, 0.3333, 0.3792], ["Ga", 0.8333, 0.6667, 0.3792], ["Ga", 0.8333, 0.1667, 0.3792], ["N", 0.1667, 0.6667, 0.3654], ["N", 0.3333, 1.0, 0.3654], ["N", 0.1667, 0.1667, 0.3654], ["N", 0.3333, 0.5, 0.3654], ["N", 0.5, 0.8333, 0.3654], ["N", 0.5, 0.3333, 0.3654], ["N", 0.6667, 0.6667, 0.3654], ["N", 0.8333, 1.0, 0.3654], ["N", 0.6667, 0.1667, 0.3654], ["N", 0.8333, 0.5, 0.3654], ["N", 0.0, 0.8333, 0.3654], ["N", 1.0, 0.3333, 0.3654], ["H", 0.3333, 1.0, 0.3436], ["H", 0.1667, 0.1667, 0.3436], ["H", 0.3333, 0.5, 0.3436], ["H", 0.5, 0.8333, 0.3436], ["H", 0.6667, 0.6667, 0.3436], ["H", 0.6667, 0.1667, 0.3436], ["H", 0.8333, 0.5, 0.3436], ["H", 0.0, 0.8333, 0.3436], ["H", 1.0, 0.3333, 0.3436], ["Ga", 0.9951, 0.4965, 0.0008], ["Ga", 0.1606, 0.8306, 0.9965], ["Ga", 0.9949, 0.9981, 0.0], ["Ga", 0.1603, 0.331, 0.9983], ["Ga", 0.3283, 0.6647, 0.0014], ["Ga", 0.3277, 0.165, 0.0016], ["Ga", 0.4934, 0.4982, 0.001], ["Ga", 0.6633, 0.8326, 0.9999], ["Ga", 0.4948, 0.9997, 0.0008], ["Ga", 0.6633, 0.3307, 0.0032], ["Ga", 0.8307, 0.6657, 0.9995], ["Ga", 0.8303, 0.1654, 0.9996], ["N", 0.1628, 0.668, 0.0132], ["N", 0.3257, 0.9955, 0.0133], ["N", 0.1604, 0.164, 0.014], ["N", 0.3273, 0.4981, 0.0143], ["N", 0.4966, 0.8332, 0.0134], ["N", 0.4954, 0.3318, 0.0147], ["N", 0.6633, 0.6664, 0.0137], ["N", 0.8287, 0.9978, 0.0136], ["N", 0.6628, 0.1634, 0.0146], ["N", 0.8307, 0.4993, 0.0145], ["N", 0.9978, 0.8316, 0.0128], ["N", 0.9956, 0.3304, 0.0141], ["Ga", 0.1661, 0.6676, 0.0554], ["Ga", 0.3317, 0.9987, 0.0554], ["Ga", 0.1655, 0.1666, 0.0556], ["Ga", 0.3322, 0.4992, 0.0558], ["Ga", 0.5001, 0.8334, 0.0557], ["Ga", 0.4993, 0.3333, 0.0563], ["Ga", 0.6667, 0.6668, 0.0556], ["Ga", 0.8329, 0.9999, 0.0556], ["Ga", 0.6668, 0.166, 0.0562], ["Ga", 0.8337, 0.5006, 0.0561], ["Ga", 0.0004, 0.8331, 0.0551], ["Ga", 0.9999, 0.3328, 0.0556], ["N", 0.0, 0.5, 0.0695], ["N", 0.1667, 0.8333, 0.0695], ["N", 0.0, 0.0, 0.0695], ["N", 0.1667, 0.3333, 0.0695], ["N", 0.3333, 0.6667, 0.0695], ["N", 0.3333, 0.1667, 0.0695], ["N", 0.5, 0.5, 0.0695], ["N", 0.6667, 0.8333, 0.0695], ["N", 0.5, 0.0, 0.0695], ["N", 0.6667, 0.3333, 0.0695], ["N", 0.8333, 0.6667, 0.0695], ["N", 0.8333, 0.1667, 0.0695], ["Ga", 0.0, 0.5, 0.1115], ["Ga", 0.1667, 0.8333, 0.1115], ["Ga", 0.0, 0.0, 0.1115], ["Ga", 0.1667, 0.3333, 0.1115], ["Ga", 0.3333, 0.6667, 0.1115], ["Ga", 0.3333, 0.1667, 0.1115], ["Ga", 0.5, 0.5, 0.1115], ["Ga", 0.6667, 0.8333, 0.1115], ["Ga", 0.5, 0.0, 0.1115], ["Ga", 0.6667, 0.3333, 0.1115], ["Ga", 0.8333, 0.6667, 0.1115], ["Ga", 0.8333, 0.1667, 0.1115], ["N", 0.1667, 0.6667, 0.1252], ["N", 0.3333, 1.0, 0.1252], ["N", 0.1667, 0.1667, 0.1252], ["N", 0.3333, 0.5, 0.1252], ["N", 0.5, 0.8333, 0.1252], ["N", 0.5, 0.3333, 0.1252], ["N", 0.6667, 0.6667, 0.1252], ["N", 0.8333, 1.0, 0.1252], ["N", 0.6667, 0.1667, 0.1252], ["N", 0.8333, 0.5, 0.1252], ["N", 0.0, 0.8333, 0.1252], ["N", 1.0, 0.3333, 0.1252], ["Ga", 0.1667, 0.6667, 0.1672], ["Ga", 0.3333, 1.0, 0.1672], ["Ga", 0.1667, 0.1667, 0.1672], ["Ga", 0.3333, 0.5, 0.1672], ["Ga", 0.5, 0.8333, 0.1672], ["Ga", 0.5, 0.3333, 0.1672], ["Ga", 0.6667, 0.6667, 0.1672], ["Ga", 0.8333, 1.0, 0.1672], ["Ga", 0.6667, 0.1667, 0.1672], ["Ga", 0.8333, 0.5, 0.1672], ["Ga", 0.0, 0.8333, 0.1672], ["Ga", 1.0, 0.3333, 0.1672], ["N", 0.0, 0.5, 0.1809], ["N", 0.1667, 0.8333, 0.1809], ["N", 0.0, 0.0, 0.1809], ["N", 0.1667, 0.3333, 0.1809], ["N", 0.3333, 0.6667, 0.1809], ["N", 0.3333, 0.1667, 0.1809], ["N", 0.5, 0.5, 0.1809], ["N", 0.6667, 0.8333, 0.1809], ["N", 0.5, 0.0, 0.1809], ["N", 0.6667, 0.3333, 0.1809], ["N", 0.8333, 0.6667, 0.1809], ["N", 0.8333, 0.1667, 0.1809], ["Ga", 0.0, 0.5, 0.2229], ["Ga", 0.1667, 0.8333, 0.2229], ["Ga", 0.0, 0.0, 0.2229], ["Ga", 0.1667, 0.3333, 0.2229], ["Ga", 0.3333, 0.6667, 0.2229], ["Ga", 0.3333, 0.1667, 0.2229], ["Ga", 0.5, 0.5, 0.2229], ["Ga", 0.6667, 0.8333, 0.2229], ["Ga", 0.5, 0.0, 0.2229], ["Ga", 0.6667, 0.3333, 0.2229], ["Ga", 0.8333, 0.6667, 0.2229], ["Ga", 0.8333, 0.1667, 0.2229], ["N", 0.1667, 0.6667, 0.2367], ["N", 0.3333, 1.0, 0.2367], ["N", 0.1667, 0.1667, 0.2367], ["N", 0.3333, 0.5, 0.2367], ["N", 0.5, 0.8333, 0.2367], ["N", 0.5, 0.3333, 0.2367], ["N", 0.6667, 0.6667, 0.2367], ["N", 0.8333, 1.0, 0.2367], ["N", 0.6667, 0.1667, 0.2367], ["N", 0.8333, 0.5, 0.2367], ["N", 0.0, 0.8333, 0.2367], ["N", 1.0, 0.3333, 0.2367], ["H", 0.3333, 1.0, 0.2586], ["H", 0.1667, 0.1667, 0.2586], ["H", 0.3333, 0.5, 0.2586], ["H", 0.5, 0.8333, 0.2586], ["H", 0.6667, 0.6667, 0.2586], ["H", 0.6667, 0.1667, 0.2586], ["H", 0.8333, 0.5, 0.2586], ["H", 0.0, 0.8333, 0.2586], ["H", 1.0, 0.3333, 0.2586], ["O", 0.4693, 0.65, 0.9095], ["O", 0.1786, 0.2123, 0.6943], ["Al", 0.9012, 0.5942, 0.8174], ["O", 0.7079, 0.7954, 0.6353], ["O", 0.1894, 0.3077, 0.8226], ["O", 0.5916, 0.7384, 0.6827], ["Al", 0.0313, 0.4835, 0.7768], ["Al", 0.6483, 0.2029, 0.7261], ["Al", 0.8486, 0.8568, 0.7127], ["O", 0.1229, 0.0498, 0.7931], ["N", 0.8203, 0.0046, 0.7837], ["O", 0.3817, 0.7983, 0.7843], ["N", 0.0533, 0.217, 0.7427], ["Al", 0.8154, 0.9763, 0.9408], ["Al", 0.2551, 0.0217, 0.7733], ["O", 0.5883, 0.3277, 0.8722], ["Sn", 0.5101, 0.3352, 0.6655], ["Al", 0.3362, 0.0184, 0.9443], ["O", 0.6605, 0.331, 0.9626], ["Al", 0.1209, 0.1131, 0.7262], ["N", 0.9882, 0.3541, 0.6933], ["N", 0.1673, 0.3218, 0.9583], ["Al", 0.8585, 0.1728, 0.7074], ["O", 0.7862, 0.1717, 0.7416], ["N", 0.1657, 0.8338, 0.9532], ["Al", 0.5221, 0.688, 0.7171], ["N", 0.3512, 0.5388, 0.7028], ["O", 0.3205, 0.987, 0.8057], ["Al", 0.8422, 0.9528, 0.6608], ["O", 0.8833, 0.3369, 0.8864], ["Al", 0.7024, 0.6506, 0.7783], ["O", 0.9178, 0.4732, 0.8395], ["N", 0.5106, 0.5129, 0.646], ["Sn", 0.3179, 0.8572, 0.6629], ["Sn", 0.9342, 0.9827, 0.8824], ["O", 0.3528, 0.7751, 0.8381], ["Al", 0.3951, 0.8823, 0.7515], ["O", 0.698, 0.1548, 0.6924], ["Al", 0.0127, 0.3677, 0.6546], ["N", 0.8124, 0.1536, 0.9587], ["Al", 0.7819, 0.0165, 0.824], ["N", 0.3656, 0.0695, 0.9079], ["Al", 0.0272, 0.8845, 0.937], ["N", 0.2731, 0.9119, 0.6997], ["Al", 0.7493, 0.382, 0.8947], ["N", 0.1345, 0.5211, 0.9118], ["Al", 0.9559, 0.4879, 0.7134], ["N", 0.3254, 0.1871, 0.6452], ["N", 0.4859, 0.0702, 0.7454], ["Al", 0.8305, 0.3056, 0.8218], ["Al", 0.404, 0.1317, 0.8291], ["O", 0.5162, 0.8252, 0.7376], ["O", 0.8514, 0.8059, 0.6772], ["N", 0.6404, 0.9304, 0.8802], ["O", 0.0056, 0.0539, 0.6421], ["O", 0.9217, 0.664, 0.7336], ["Al", 0.9086, 0.1793, 0.7667], ["N", 0.4914, 0.4948, 0.9594], ["Sn", 0.2811, 0.4772, 0.8918], ["Al", 0.1983, 0.4759, 0.8228], ["Al", 0.1731, 0.1972, 0.657], ["O", 0.8614, 0.0189, 0.6979], ["Al", 0.2556, 0.126, 0.892], ["O", 0.0202, 0.5003, 0.9616], ["O", 0.8856, 0.7821, 0.7811], ["O", 0.8982, 0.5741, 0.8897], ["Al", 0.1368, 0.1312, 0.8276], ["O", 0.4901, 0.0674, 0.8528], ["Al", 0.5233, 0.4401, 0.8836], ["Al", 0.7936, 0.6509, 0.8989], ["Al", 0.3826, 0.4031, 0.8242], ["O", 0.2577, 0.1251, 0.8523], ["Al", 0.6678, 0.8601, 0.7606], ["Al", 0.3535, 0.5279, 0.662], ["Al", 0.6197, 0.3861, 0.7949], ["O", 0.1405, 0.8038, 0.6401], ["O", 0.4079, 0.4623, 0.86], ["N", 0.4454, 0.2945, 0.8103], ["Al", 0.0961, 0.8051, 0.7178], ["O", 0.3357, 0.6719, 0.9602], ["O", 0.7258, 0.5617, 0.8115], ["Al", 0.6954, 0.6518, 0.6633], ["O", 0.1577, 0.4857, 0.8586], ["Al", 0.4881, 0.6627, 0.9476], ["Al", 0.6317, 0.7666, 0.8909], ["Al", 0.3238, 0.3201, 0.946], ["Al", 0.9407, 0.9421, 0.7968], ["O", 0.0266, 0.9288, 0.7219], ["Al", 0.3753, 0.0849, 0.7185], ["O", 0.2706, 0.1242, 0.7419], ["N", 0.0902, 0.982, 0.9035], ["O", 0.9519, 0.3142, 0.7932], ["O", 0.6565, 0.6265, 0.875], ["Al", 0.6564, 0.4867, 0.9517], ["N", 0.3765, 0.7082, 0.6455], ["Sn", 0.0033, 0.3105, 0.9365], ["N", 0.18, 0.369, 0.6451], ["O", 0.064, 0.7531, 0.8134], ["O", 0.8124, 0.6396, 0.9604], ["N", 0.6652, 0.1936, 0.9088], ["Al", 0.9879, 0.6499, 0.6545], ["O", 0.6645, 0.5239, 0.6915], ["O", 0.0783, 0.5041, 0.7408], ["Al", 0.0171, 0.5008, 0.876], ["O", 0.6396, 0.4845, 0.7608], ["O", 0.6475, 0.2941, 0.643], ["Al", 0.5698, 0.8162, 0.6527], ["N", 0.3356, 0.3244, 0.9058], ["O", 0.8288, 0.6273, 0.6403], ["O", 0.6675, 0.479, 0.9144], ["N", 0.1847, 0.8392, 0.7559], ["O", 0.4888, 0.0117, 0.6418], ["O", 0.6003, 0.7264, 0.7874], ["O", 0.955, 0.9625, 0.9603], ["O", 0.8545, 0.2347, 0.6386], ["O", 0.3764, 0.5529, 0.8122], ["Al", 0.5154, 0.149, 0.887], ["O", 0.1581, 0.5797, 0.8018], ["Al", 0.4663, 0.7377, 0.8078], ["Al", 0.7337, 0.5322, 0.727], ["O", 0.3221, 0.1642, 0.9612], ["O", 0.5053, 0.2331, 0.701], ["Al", 0.7718, 0.136, 0.8862], ["O", 0.9176, 0.5463, 0.7812], ["N", 0.9023, 0.1161, 0.909], ["O", 0.6458, 0.8272, 0.9585], ["O", 0.6036, 0.8976, 0.8235], ["O", 0.8011, 0.1627, 0.8438], ["Sn", 0.1647, 0.3897, 0.7175], ["Al", 0.2459, 0.7888, 0.8092], ["Al", 0.5093, 0.9155, 0.8526], ["N", 0.8056, 0.8191, 0.9114], ["N", 0.9415, 0.0031, 0.8364], ["N", 0.7016, 0.7412, 0.7363], ["O", 0.6904, 0.2826, 0.8025], ["Al", 0.6574, 0.1741, 0.9472], ["O", 0.0141, 0.5167, 0.6393], ["O", 0.0311, 0.6456, 0.6905], ["Al", 0.1686, 0.6419, 0.9445], ["Al", 0.6756, 0.1451, 0.6553], ["Al", 0.0057, 0.7259, 0.7701], ["O", 0.7753, 0.3949, 0.7238], ["O", 0.7001, 0.9919, 0.6518], ["O", 0.493, 0.0347, 0.9611]]}, "structure_after_r2scan": {"lattice_angstrom": [[9.567, 5.524, 0.0], [-9.567, 5.524, 0.0], [0.0, 0.0, 46.597]], "sites_fractional": [["Ga", 0.0047, 0.503, 0.5995], ["Ga", 0.1648, 0.8349, 0.6001], ["Ga", 0.0066, 0.0108, 0.6023], ["Ga", 0.1765, 0.3447, 0.6038], ["Ga", 0.3397, 0.6745, 0.6038], ["Ga", 0.338, 0.1734, 0.6056], ["Ga", 0.5037, 0.5011, 0.6047], ["Ga", 0.6784, 0.832, 0.5976], ["Ga", 0.4999, 0.0025, 0.6012], ["Ga", 0.6691, 0.333, 0.6032], ["Ga", 0.8315, 0.6628, 0.6013], ["Ga", 0.8409, 0.1748, 0.601], ["N", 0.1735, 0.6716, 0.5877], ["N", 0.3329, 0.0029, 0.5889], ["N", 0.1724, 0.1745, 0.5888], ["N", 0.3413, 0.5092, 0.5892], ["N", 0.5081, 0.8382, 0.5887], ["N", 0.5048, 0.336, 0.5892], ["N", 0.6677, 0.6601, 0.5864], ["N", 0.8397, 0.0071, 0.5879], ["N", 0.6686, 0.167, 0.5884], ["N", 0.835, 0.4976, 0.5878], ["N", 0.9977, 0.8372, 0.5891], ["N", 0.0087, 0.3385, 0.5874], ["Ga", 0.1684, 0.6672, 0.5461], ["Ga", 0.3333, 0.0017, 0.5468], ["Ga", 0.1683, 0.1685, 0.5471], ["Ga", 0.3347, 0.5012, 0.5473], ["Ga", 0.5, 0.8336, 0.5464], ["Ga", 0.5004, 0.3339, 0.5474], ["Ga", 0.6658, 0.6636, 0.5455], ["Ga", 0.8351, 0.0019, 0.546], ["Ga", 0.6668, 0.1671, 0.5465], ["Ga", 0.8325, 0.4989, 0.5462], ["Ga", 0.999, 0.834, 0.5466], ["Ga", 0.0022, 0.334, 0.5461], ["N", 0.0, 0.5, 0.5327], ["N", 0.1667, 0.8333, 0.5327], ["N", 0.0, 0.0, 0.5327], ["N", 0.1667, 0.3333, 0.5327], ["N", 0.3333, 0.6667, 0.5327], ["N", 0.3333, 0.1667, 0.5327], ["N", 0.5, 0.5, 0.5327], ["N", 0.6667, 0.8333, 0.5327], ["N", 0.5, 0.0, 0.5327], ["N", 0.6667, 0.3333, 0.5327], ["N", 0.8333, 0.6667, 0.5327], ["N", 0.8333, 0.1667, 0.5327], ["Ga", 0.0, 0.5, 0.4907], ["Ga", 0.1667, 0.8333, 0.4907], ["Ga", 0.0, 0.0, 0.4907], ["Ga", 0.1667, 0.3333, 0.4907], ["Ga", 0.3333, 0.6667, 0.4907], ["Ga", 0.3333, 0.1667, 0.4907], ["Ga", 0.5, 0.5, 0.4907], ["Ga", 0.6667, 0.8333, 0.4907], ["Ga", 0.5, 0.0, 0.4907], ["Ga", 0.6667, 0.3333, 0.4907], ["Ga", 0.8333, 0.6667, 0.4907], ["Ga", 0.8333, 0.1667, 0.4907], ["N", 0.1667, 0.6667, 0.4769], ["N", 0.3333, 1.0, 0.4769], ["N", 0.1667, 0.1667, 0.4769], ["N", 0.3333, 0.5, 0.4769], ["N", 0.5, 0.8333, 0.4769], ["N", 0.5, 0.3333, 0.4769], ["N", 0.6667, 0.6667, 0.4769], ["N", 0.8333, 1.0, 0.4769], ["N", 0.6667, 0.1667, 0.4769], ["N", 0.8333, 0.5, 0.4769], ["N", 0.0, 0.8333, 0.4769], ["N", 1.0, 0.3333, 0.4769], ["Ga", 0.1667, 0.6667, 0.4349], ["Ga", 0.3333, 1.0, 0.4349], ["Ga", 0.1667, 0.1667, 0.4349], ["Ga", 0.3333, 0.5, 0.4349], ["Ga", 0.5, 0.8333, 0.4349], ["Ga", 0.5, 0.3333, 0.4349], ["Ga", 0.6667, 0.6667, 0.4349], ["Ga", 0.8333, 1.0, 0.4349], ["Ga", 0.6667, 0.1667, 0.4349], ["Ga", 0.8333, 0.5, 0.4349], ["Ga", 0.0, 0.8333, 0.4349], ["Ga", 1.0, 0.3333, 0.4349], ["N", 0.0, 0.5, 0.4212], ["N", 0.1667, 0.8333, 0.4212], ["N", 0.0, 0.0, 0.4212], ["N", 0.1667, 0.3333, 0.4212], ["N", 0.3333, 0.6667, 0.4212], ["N", 0.3333, 0.1667, 0.4212], ["N", 0.5, 0.5, 0.4212], ["N", 0.6667, 0.8333, 0.4212], ["N", 0.5, 0.0, 0.4212], ["N", 0.6667, 0.3333, 0.4212], ["N", 0.8333, 0.6667, 0.4212], ["N", 0.8333, 0.1667, 0.4212], ["Ga", 0.0, 0.5, 0.3792], ["Ga", 0.1667, 0.8333, 0.3792], ["Ga", 0.0, 0.0, 0.3792], ["Ga", 0.1667, 0.3333, 0.3792], ["Ga", 0.3333, 0.6667, 0.3792], ["Ga", 0.3333, 0.1667, 0.3792], ["Ga", 0.5, 0.5, 0.3792], ["Ga", 0.6667, 0.8333, 0.3792], ["Ga", 0.5, 0.0, 0.3792], ["Ga", 0.6667, 0.3333, 0.3792], ["Ga", 0.8333, 0.6667, 0.3792], ["Ga", 0.8333, 0.1667, 0.3792], ["N", 0.1667, 0.6667, 0.3654], ["N", 0.3333, 1.0, 0.3654], ["N", 0.1667, 0.1667, 0.3654], ["N", 0.3333, 0.5, 0.3654], ["N", 0.5, 0.8333, 0.3654], ["N", 0.5, 0.3333, 0.3654], ["N", 0.6667, 0.6667, 0.3654], ["N", 0.8333, 1.0, 0.3654], ["N", 0.6667, 0.1667, 0.3654], ["N", 0.8333, 0.5, 0.3654], ["N", 0.0, 0.8333, 0.3654], ["N", 1.0, 0.3333, 0.3654], ["H", 0.3333, 1.0, 0.3436], ["H", 0.1667, 0.1667, 0.3436], ["H", 0.3333, 0.5, 0.3436], ["H", 0.5, 0.8333, 0.3436], ["H", 0.6667, 0.6667, 0.3436], ["H", 0.6667, 0.1667, 0.3436], ["H", 0.8333, 0.5, 0.3436], ["H", 0.0, 0.8333, 0.3436], ["H", 1.0, 0.3333, 0.3436], ["Ga", 0.9955, 0.4957, 0.0005], ["Ga", 0.1614, 0.8297, 0.9966], ["Ga", 0.9952, 0.9967, 1.0], ["Ga", 0.1602, 0.33, 0.998], ["Ga", 0.3288, 0.6639, 0.0014], ["Ga", 0.3282, 0.1638, 0.0016], ["Ga", 0.4935, 0.4968, 0.0008], ["Ga", 0.6636, 0.8316, 0.9998], ["Ga", 0.4957, 0.999, 0.0009], ["Ga", 0.6639, 0.3294, 0.0031], ["Ga", 0.8303, 0.6643, 0.9996], ["Ga", 0.8312, 0.1645, 0.9993], ["N", 0.1634, 0.6669, 0.0132], ["N", 0.3267, 0.9949, 0.0135], ["N", 0.1608, 0.163, 0.0139], ["N", 0.3275, 0.4972, 0.0142], ["N", 0.4972, 0.8325, 0.0134], ["N", 0.4961, 0.3308, 0.0147], ["N", 0.6632, 0.6655, 0.0138], ["N", 0.8292, 0.9967, 0.0136], ["N", 0.6638, 0.1627, 0.0146], ["N", 0.8312, 0.4981, 0.0145], ["N", 0.9979, 0.8304, 0.0128], ["N", 0.9961, 0.3299, 0.014], ["Ga", 0.1661, 0.6674, 0.0553], ["Ga", 0.3317, 0.9987, 0.0555], ["Ga", 0.1654, 0.1665, 0.0555], ["Ga", 0.3321, 0.499, 0.0557], ["Ga", 0.5001, 0.8334, 0.0557], ["Ga", 0.4993, 0.3333, 0.0563], ["Ga", 0.6666, 0.6668, 0.0555], ["Ga", 0.8329, 0.9998, 0.0555], ["Ga", 0.6669, 0.166, 0.0561], ["Ga", 0.8339, 0.5005, 0.056], ["Ga", 0.0004, 0.833, 0.055], ["Ga", 0.9999, 0.3328, 0.0554], ["N", 0.0, 0.5, 0.0695], ["N", 0.1667, 0.8333, 0.0695], ["N", 0.0, 0.0, 0.0695], ["N", 0.1667, 0.3333, 0.0695], ["N", 0.3333, 0.6667, 0.0695], ["N", 0.3333, 0.1667, 0.0695], ["N", 0.5, 0.5, 0.0695], ["N", 0.6667, 0.8333, 0.0695], ["N", 0.5, 0.0, 0.0695], ["N", 0.6667, 0.3333, 0.0695], ["N", 0.8333, 0.6667, 0.0695], ["N", 0.8333, 0.1667, 0.0695], ["Ga", 0.0, 0.5, 0.1115], ["Ga", 0.1667, 0.8333, 0.1115], ["Ga", 0.0, 0.0, 0.1115], ["Ga", 0.1667, 0.3333, 0.1115], ["Ga", 0.3333, 0.6667, 0.1115], ["Ga", 0.3333, 0.1667, 0.1115], ["Ga", 0.5, 0.5, 0.1115], ["Ga", 0.6667, 0.8333, 0.1115], ["Ga", 0.5, 0.0, 0.1115], ["Ga", 0.6667, 0.3333, 0.1115], ["Ga", 0.8333, 0.6667, 0.1115], ["Ga", 0.8333, 0.1667, 0.1115], ["N", 0.1667, 0.6667, 0.1252], ["N", 0.3333, 1.0, 0.1252], ["N", 0.1667, 0.1667, 0.1252], ["N", 0.3333, 0.5, 0.1252], ["N", 0.5, 0.8333, 0.1252], ["N", 0.5, 0.3333, 0.1252], ["N", 0.6667, 0.6667, 0.1252], ["N", 0.8333, 1.0, 0.1252], ["N", 0.6667, 0.1667, 0.1252], ["N", 0.8333, 0.5, 0.1252], ["N", 0.0, 0.8333, 0.1252], ["N", 1.0, 0.3333, 0.1252], ["Ga", 0.1667, 0.6667, 0.1672], ["Ga", 0.3333, 1.0, 0.1672], ["Ga", 0.1667, 0.1667, 0.1672], ["Ga", 0.3333, 0.5, 0.1672], ["Ga", 0.5, 0.8333, 0.1672], ["Ga", 0.5, 0.3333, 0.1672], ["Ga", 0.6667, 0.6667, 0.1672], ["Ga", 0.8333, 1.0, 0.1672], ["Ga", 0.6667, 0.1667, 0.1672], ["Ga", 0.8333, 0.5, 0.1672], ["Ga", 0.0, 0.8333, 0.1672], ["Ga", 1.0, 0.3333, 0.1672], ["N", 0.0, 0.5, 0.1809], ["N", 0.1667, 0.8333, 0.1809], ["N", 0.0, 0.0, 0.1809], ["N", 0.1667, 0.3333, 0.1809], ["N", 0.3333, 0.6667, 0.1809], ["N", 0.3333, 0.1667, 0.1809], ["N", 0.5, 0.5, 0.1809], ["N", 0.6667, 0.8333, 0.1809], ["N", 0.5, 0.0, 0.1809], ["N", 0.6667, 0.3333, 0.1809], ["N", 0.8333, 0.6667, 0.1809], ["N", 0.8333, 0.1667, 0.1809], ["Ga", 0.0, 0.5, 0.2229], ["Ga", 0.1667, 0.8333, 0.2229], ["Ga", 0.0, 0.0, 0.2229], ["Ga", 0.1667, 0.3333, 0.2229], ["Ga", 0.3333, 0.6667, 0.2229], ["Ga", 0.3333, 0.1667, 0.2229], ["Ga", 0.5, 0.5, 0.2229], ["Ga", 0.6667, 0.8333, 0.2229], ["Ga", 0.5, 0.0, 0.2229], ["Ga", 0.6667, 0.3333, 0.2229], ["Ga", 0.8333, 0.6667, 0.2229], ["Ga", 0.8333, 0.1667, 0.2229], ["N", 0.1667, 0.6667, 0.2367], ["N", 0.3333, 1.0, 0.2367], ["N", 0.1667, 0.1667, 0.2367], ["N", 0.3333, 0.5, 0.2367], ["N", 0.5, 0.8333, 0.2367], ["N", 0.5, 0.3333, 0.2367], ["N", 0.6667, 0.6667, 0.2367], ["N", 0.8333, 1.0, 0.2367], ["N", 0.6667, 0.1667, 0.2367], ["N", 0.8333, 0.5, 0.2367], ["N", 0.0, 0.8333, 0.2367], ["N", 1.0, 0.3333, 0.2367], ["H", 0.3333, 1.0, 0.2586], ["H", 0.1667, 0.1667, 0.2586], ["H", 0.3333, 0.5, 0.2586], ["H", 0.5, 0.8333, 0.2586], ["H", 0.6667, 0.6667, 0.2586], ["H", 0.6667, 0.1667, 0.2586], ["H", 0.8333, 0.5, 0.2586], ["H", 0.0, 0.8333, 0.2586], ["H", 1.0, 0.3333, 0.2586], ["O", 0.4705, 0.6462, 0.9095], ["O", 0.1766, 0.2083, 0.6945], ["Al", 0.9055, 0.5885, 0.8184], ["O", 0.7074, 0.7949, 0.6357], ["O", 0.1912, 0.3016, 0.8231], ["O", 0.592, 0.7387, 0.6831], ["Al", 0.0339, 0.4779, 0.7773], ["Al", 0.6498, 0.203, 0.7263], ["Al", 0.849, 0.8566, 0.7128], ["O", 0.1243, 0.0434, 0.7935], ["N", 0.8213, 0.9988, 0.7838], ["O", 0.387, 0.7955, 0.7856], ["N", 0.0603, 0.2169, 0.7441], ["Al", 0.8158, 0.971, 0.9404], ["Al", 0.2546, 0.0152, 0.7737], ["O", 0.5921, 0.3242, 0.8724], ["Sn", 0.5097, 0.3346, 0.6659], ["Al", 0.3387, 0.0166, 0.9443], ["O", 0.6607, 0.3278, 0.9626], ["Al", 0.1241, 0.1115, 0.7267], ["N", 0.9886, 0.3541, 0.694], ["N", 0.166, 0.3173, 0.9581], ["Al", 0.8569, 0.1724, 0.707], ["O", 0.7909, 0.1737, 0.7417], ["N", 0.1678, 0.8336, 0.9537], ["Al", 0.5227, 0.6828, 0.7174], ["N", 0.3521, 0.534, 0.703], ["O", 0.3222, 0.981, 0.8058], ["Al", 0.8413, 0.9514, 0.661], ["O", 0.8901, 0.3344, 0.8883], ["Al", 0.707, 0.644, 0.78], ["O", 0.9216, 0.4665, 0.8403], ["N", 0.5108, 0.513, 0.6462], ["Sn", 0.3159, 0.8559, 0.6631], ["Sn", 0.9352, 0.977, 0.8824], ["O", 0.3556, 0.769, 0.8393], ["Al", 0.4022, 0.8815, 0.7531], ["O", 0.6982, 0.1553, 0.6924], ["Al", 0.0124, 0.3671, 0.6552], ["N", 0.8135, 0.1507, 0.9586], ["Al", 0.7846, 0.0114, 0.8244], ["N", 0.3694, 0.0684, 0.9082], ["Al", 0.0322, 0.8837, 0.9373], ["N", 0.2678, 0.9169, 0.6984], ["Al", 0.7526, 0.3784, 0.8948], ["N", 0.1398, 0.5206, 0.9117], ["Al", 0.9561, 0.4907, 0.7145], ["N", 0.3262, 0.1901, 0.645], ["N", 0.4897, 0.0662, 0.7448], ["Al", 0.8339, 0.2999, 0.8223], ["Al", 0.4065, 0.1263, 0.829], ["O", 0.518, 0.8183, 0.7387], ["O", 0.8518, 0.8056, 0.6774], ["N", 0.641, 0.9269, 0.8813], ["O", 0.005, 0.0529, 0.6421], ["O", 0.9264, 0.657, 0.7341], ["Al", 0.9101, 0.1746, 0.7668], ["N", 0.4907, 0.4911, 0.9594], ["Sn", 0.2841, 0.4731, 0.8915], ["Al", 0.2003, 0.4692, 0.8229], ["Al", 0.1726, 0.1958, 0.6574], ["O", 0.8609, 0.0186, 0.698], ["Al", 0.2567, 0.1201, 0.8921], ["O", 0.0214, 0.4984, 0.9614], ["O", 0.8894, 0.7764, 0.7817], ["O", 0.8999, 0.5705, 0.8899], ["Al", 0.1395, 0.1254, 0.8277], ["O", 0.4928, 0.0631, 0.853], ["Al", 0.5261, 0.4356, 0.8836], ["Al", 0.7949, 0.6472, 0.8988], ["Al", 0.3847, 0.3968, 0.8242], ["O", 0.2602, 0.1201, 0.8525], ["Al", 0.6696, 0.8507, 0.7611], ["Al", 0.3526, 0.5256, 0.6625], ["Al", 0.6222, 0.3803, 0.7956], ["O", 0.1396, 0.8015, 0.6398], ["O", 0.4107, 0.4572, 0.8601], ["N", 0.4467, 0.2879, 0.8102], ["Al", 0.0981, 0.8046, 0.7181], ["O", 0.3363, 0.6685, 0.9603], ["O", 0.73, 0.5558, 0.8127], ["Al", 0.6954, 0.6513, 0.6636], ["O", 0.1588, 0.478, 0.8587], ["Al", 0.4885, 0.6595, 0.9474], ["Al", 0.6325, 0.7625, 0.8909], ["Al", 0.3225, 0.3151, 0.9457], ["Al", 0.9423, 0.9374, 0.7969], ["O", 0.0251, 0.9261, 0.7228], ["Al", 0.3771, 0.0822, 0.7187], ["O", 0.2721, 0.1194, 0.7425], ["N", 0.0909, 0.9752, 0.9033], ["O", 0.9539, 0.3086, 0.7937], ["O", 0.6578, 0.6232, 0.8751], ["Al", 0.6561, 0.4829, 0.9516], ["N", 0.3757, 0.7074, 0.6458], ["Sn", 0.0028, 0.3062, 0.9353], ["N", 0.1792, 0.3677, 0.6454], ["O", 0.0685, 0.7468, 0.8143], ["O", 0.8103, 0.6358, 0.9608], ["N", 0.6679, 0.1902, 0.9088], ["Al", 0.9883, 0.649, 0.6549], ["O", 0.6642, 0.5233, 0.6917], ["O", 0.0796, 0.5012, 0.7413], ["Al", 0.0209, 0.4969, 0.8764], ["O", 0.6433, 0.4809, 0.7618], ["O", 0.6469, 0.2931, 0.643], ["Al", 0.5687, 0.8152, 0.6532], ["N", 0.3357, 0.3191, 0.9058], ["O", 0.8291, 0.6269, 0.6406], ["O", 0.6685, 0.4759, 0.9144], ["N", 0.189, 0.8352, 0.7559], ["O", 0.4874, 0.0107, 0.642], ["O", 0.6045, 0.7199, 0.7883], ["O", 0.9563, 0.9593, 0.9604], ["O", 0.8545, 0.2343, 0.6389], ["O", 0.3787, 0.5468, 0.8125], ["Al", 0.518, 0.1452, 0.887], ["O", 0.162, 0.5745, 0.802], ["Al", 0.4703, 0.732, 0.8086], ["Al", 0.7335, 0.5336, 0.7275], ["O", 0.3223, 0.161, 0.9614], ["O", 0.5047, 0.2323, 0.7012], ["Al", 0.7736, 0.1312, 0.8864], ["O", 0.9217, 0.5421, 0.7821], ["N", 0.9044, 0.1112, 0.909], ["O", 0.6462, 0.8237, 0.9586], ["O", 0.6071, 0.8912, 0.8246], ["O", 0.804, 0.1578, 0.8446], ["Sn", 0.1642, 0.3876, 0.7183], ["Al", 0.2499, 0.7832, 0.8103], ["Al", 0.5121, 0.9111, 0.8533], ["N", 0.8045, 0.8147, 0.9117], ["N", 0.9441, 0.9981, 0.8368], ["N", 0.7036, 0.7339, 0.7362], ["O", 0.6936, 0.278, 0.8035], ["Al", 0.6588, 0.1711, 0.947], ["O", 0.0133, 0.5153, 0.6396], ["O", 0.0358, 0.6459, 0.6906], ["Al", 0.1698, 0.638, 0.9442], ["Al", 0.6752, 0.1446, 0.6554], ["Al", 0.0109, 0.7213, 0.7706], ["O", 0.7739, 0.3942, 0.7237], ["O", 0.6987, 0.991, 0.6521], ["O", 0.4946, 0.0326, 0.9613]]}, "definitions": "The barrier for holes is the channel's valence edge less the insulator's, and that for electrons is the insulator's conduction edge less the channel's. By our own rule, the glass's valence edge passes over one filled level for every 20 anions, which in oxides usually puts it 0.2 to 0.7 eV under the highest, and with nitrogen can put it further. Its conduction edge passes over up to as many empty levels that are spread over fewer than ten atoms.", "run_times": ["r²SCAN and HSE06 on the channel's crystal (4 atoms): 11 s on 16 vCPUs (Intel Xeon).", "melt, quench and vibrations of the glass with PET-MAD, 6 runs (122 atoms): 2,709 to 3,276 s each on 4 vCPUs (AMD EPYC).", "r²SCAN relaxation of the glass in the DFT code, with no result: 1,036 s on 16 vCPUs (AMD EPYC).", "r²SCAN relaxation of the glass in the DFT code, 5 runs (122 atoms): 133 to 293 s each on 16 vCPUs (AMD EPYC, Intel Xeon).", "levels of the glass in the DFT code, once with HSE06 and twice with dielectric-dependent PBE0, 5 runs (122 atoms): 139 to 226 s each on 16 vCPUs (AMD EPYC).", "melt and quench of the insulator on the channel with PET-MAD, 10 runs (312 atoms): 953 to 3,172 s each on 16 vCPUs (AMD EPYC, Intel Xeon).", "r²SCAN relaxation of the stack in the DFT code, 10 runs (402 atoms): 308 to 864 s each on 16 vCPUs (AMD EPYC, Intel Xeon)."]}